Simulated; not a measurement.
{"formula": "CrNiSb2", "space_group": "P-3m1", "property": "band gap", "method": {"name": "HSE06, without phonons or spin–orbit coupling", "program": "dft", "known_error": "In our tests HSE06 closed several narrow gaps, of up to 0.3 eV, and an optical one of 0.75 eV. A zero can also be false where the real crystal has a lower symmetry."}, "notes": ["The run keeps the crystal's symmetry, so it could miss a gap that needs orbitals or charges to order.", "The remaining notes are on the crystal's structure and ground state.", "r²SCAN puts the magnetic metals Cr, Fe and Co too low in energy beside many of their compounds, so one that has been made can seem unstable, most of all where that element is among its competing phases.", "r²SCAN can give a metal moments that are too large, or that the real one lacks, and can choose the wrong order."], "values": {"band_gap_eV": 0.0}, "structure": {"cell": {"a": 4.026, "c": 5.478}, "sites": [["Cr", "1a", 0, 0, 0], ["Ni", "1b", 0, 0, 0.5], ["Sb", "2d", "1/3", "2/3", 0.2815]], "relaxed_in": "r²SCAN", "starting_structure": "a calculated one from the Alexandria database"}, "ground_state": {"method": "r²SCAN", "program": "dft", "energy_above_hull_meV_per_atom": 44, "band_gap_eV": 0.0, "band_gap_with_spin_orbit_eV": 0.0, "magnetic_order": "antiferromagnetic"}, "run_times": {"this_property": ["HSE06 single point with band energies (8 atoms, 144 k-points, bands at 4 k-points, spin-polarised): 1.9 min on 16 vCPUs (AMD EPYC).", "HSE06 single point (8 atoms, 144 k-points, spin-polarised): 32 s on 16 vCPUs (AMD EPYC).", "Together these used 39 vCPU-minutes."]}}